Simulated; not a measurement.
{"formula": "Sc2CoNi3", "space_group": "R-3m", "property": "magnetocrystalline anisotropy and orbital moments", "method": {"name": "r²SCAN with spin–orbit coupling, in the projected form, by second variation, summed by tetrahedra", "program": "dft", "known_error": "On 20 ferromagnetic metals in our tests, given their measured structures and orders, it had the measured easy direction for 16 and the anisotropy constant within a factor of two for 10, but another order can reverse its sign. r²SCAN has no unique form for spins that can tilt. On 60 random magnets with small cells, in the DFT code but with smearing, older PAW data and coarser k-meshes, the spin–orbit part in its multicollinear form, which we trust less, differed from the projected form's by a median of 21%, and had the other sign for 6. In the projected form, second variation came within 10% of self-consistent runs for 56 of the 58 of those that had both."}, "notes": ["The anisotropy is for 0 K, and includes the dipolar energy. We haven't tested the orbital moments against measurements.", "The remaining notes are on the crystal's structure and ground state.", "r²SCAN puts the magnetic metals Cr, Fe and Co too low in energy beside many of their compounds, so one that has been made can seem unstable, most of all where that element is among its competing phases.", "r²SCAN can give a metal moments that are too large, or that the real one lacks, and can choose the wrong order."], "values": {"anisotropy_constant_MJ_per_m3": 0.63, "anisotropy_energy_meV_per_magnetic_atom": 0.32, "easy_axis": "c", "direction_is_clear_of_the_k_point_error": true, "spin_magnetisation_T": 0.19, "orbital_moments_μB": {"spins along c": {"Sc": -0.009, "Co": 0.087, "Ni": 0.014}, "spins along a": {"Sc": -0.005, "Co": 0.079, "Ni": 0.018}}}, "structure": {"cell": {"a": 4.867, "c": 11.837}, "sites": [["Sc", "6c", 0, 0, 0.3747], ["Co", "3a", 0, 0, 0], ["Ni", "9d", 0.5, 0, 0.5]], "relaxed_in": "r²SCAN", "starting_structure": "a calculated one from the Alexandria database"}, "ground_state": {"method": "r²SCAN", "program": "dft", "energy_above_hull_meV_per_atom": 44, "magnetic_order": "ferromagnetic"}, "notes_on_the_results": {"notes": ["Spin–orbit coupling is added to the collinear state by second variation. In r²SCAN the spin moments within atomic spheres are Sc −0.19, Co 1.40, Ni 0.24 μB.", "The easy axis is c. Spins at right angles to it, along a, cost 0.316 meV per magnetic atom more, so K = 0.63 MJ/m³, to within about 0.02 from the k-points and how they are summed.", "In meV per magnetic atom, the energy along a less that along c is made of +0.323 from spin–orbit coupling in second variation with smearing, −0.018 from removing the smearing and +0.012 from the dipolar fields between the atoms (without a sample's shape). Half the change in each element's spin–orbit energy is Sc +0.008, Co +0.265, Ni +0.048. That splits what two elements cause together equally between them, and would add up to the first part if second order were exact.", "Orbital moments are means over a site's atoms, projected on orthogonalised (Löwdin) atomic orbitals, in second variation, and positive where parallel to the atom's spin.", "The anisotropy field 2|K|/M would be 8.5 T and the hardness 4.79, but no field, magnetic hardness or energy product is given as a value where μ₀M is under 0.2 T.", "The dipolar part is summed over the spin density of the run without spin–orbit coupling. It leaves out each atom's field on itself, taking an atom to be all the points that lie nearest to it. With touching spheres as the atoms, it would be +0.013 meV per magnetic atom, in place of +0.012.", "In its projected form, r²SCAN sees the spin density only along the direction that is being tested, so a tilt of the spins away from that direction has no exchange field.", "The finest k-mesh has 4,096 points. The directions' energies are summed on it by tetrahedra, which have no smearing but converge more slowly with the k-mesh. The density, the spin and orbital moments and the elements' shares have a Gaussian smearing of 0.1 eV. The PAW data and the cutoff, of 561 eV, are the defaults of the DFT code."]}, "run_times": {"this_property": ["r²SCAN single point (6 atoms, 8×8×8 k-mesh, spin-polarised): 17 s on 4 vCPUs (Intel Xeon).", "NumPy and SciPy, dipolar sum over the spin density: 2 s on 4 vCPUs (Intel Xeon).", "r²SCAN single point with force-theorem magnetic anisotropy, continued from the converged state (6 atoms, 8×8×8 k-mesh, 16×16×16 k-mesh for the non-self-consistent bands, spin-polarised): 1.9 min on 4 vCPUs (Intel Xeon).", "Together these used 9.0 vCPU-minutes."]}}